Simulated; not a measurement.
{"formula": "CuPN2", "space_group": "I-42d", "property": "point defect", "of": {"defect": "interstitial Li"}, "method": {"name": "r²SCAN supercell at one k-point, searched from several starting structures in PBEsol, corrected for its size, and set against HSE06's band edges", "program": "VASP 6.6.1, with our DFT code for the band edges and the permittivity, and pydefect 0.10.1 for the correction", "known_error": "This sort of defect wasn't checked systematically, but donors' levels deeper than 0.1 eV were 0.4 eV from measured ones on average, and anion vacancies' 0.6 eV; formation energies were 0.5 eV off for Schottky and Frenkel pairs, nearly all in halides, and a like calculation of neutral oxygen vacancies was 0.8 eV off."}, "notes": ["Charges from +1 to −1 were calculated, in a supercell of 96 atoms whose images lie 9.9 Å apart. There, at one mean-value k-point, away from Γ, VASP relaxed six defect structures with PBEsol, and then, with r²SCAN, the best at each charge that the defect held. A relaxation stops, often at its first step in the second functional, once it is predicted to gain under 4 meV more in the first or 8 meV in the second, and that gain is counted. One that runs out of steps may have up to 50 meV left. The size correction (after Kumagai and Oba) uses a static permittivity of 10.3 to 10.4 by axis.", "Aligned by the mean electrostatic potential, HSE06's valence-band top lies 1.15 eV below r²SCAN's, and its conduction-band bottom 0.01 eV below r²SCAN's, whose gap is 2.14 eV with the supercell's settings. Unless it is said below, a deep level stays put while those edges move, so its depth changes by that edge's shift.", "By these energies the crystal can't form from N₂ at 1000 K and 1 bar (−1.03 eV for N), so, of the growths that its competing phases allow, the one that needs the least of that gas is taken, whether or not it is the best. These energies put the crystal 14 meV per atom above its competing phases of other formulas, which is within the functional's error, so it is taken as level with them, which narrows the chemical potentials' range or fixes them. From its element at 0 K, whatever else that would form, it costs 2.88 eV less.", "Only its likeliest places were calculated, so a lower one may have been missed. Only the nearest neighbours are listed, so longer bonds may be left out. HSE06 often makes so wide a gap too narrow, by a few tenths of an eV or, in the widest, by over 2 eV, so levels may lie further from one edge or both than is given, and one just inside the true gap may be missed. The edges' error also passes into the formation energies of charged states, and of those with a shallow or localised carrier.", "The remaining notes are on the crystal's structure and ground state.", "The gap in r²SCAN is typically 20 to 30% too narrow, by our tests."], "values": {"host_band_gap_eV": 3.29, "stable_charges": [1, 0], "transition_levels": [{"charges": "+1/0", "above_valence_band_eV": 3.23, "below_conduction_band_eV": 0.05, "kind": "shallow donor"}], "formation_energy_with_fermi_level_at_valence_band_top_eV": {"+1": 2.3, "0": 5.54}, "formation_energy_with_fermi_level_in_mid_gap_eV": 3.94, "growth_for_these_energies": {"chemical_potentials_from_elements_at_0_K_eV": {"Li": -2.88}, "in_equilibrium_with": ["the phases into which the crystal would decompose, in its place", "elemental Cu", "solid P₃N₅ from the Materials Project", "solid LiP₄N₇ (structure by analogy)"]}}, "structure": {"cell": {"a": 4.461, "c": 7.692}, "sites": [["Cu", "4a", 0, 0, 0], ["P", "4b", 0, 0, 0.5], ["N", "8d", 0.3341, 0.25, 0.125]], "relaxed_in": "r²SCAN", "starting_structure": "a calculated one from the Materials Project"}, "ground_state": {"method": "r²SCAN", "program": "our DFT code", "energy_above_hull_meV_per_atom": 16, "magnetic_order": "none"}, "notes_on_the_results": {"notes": ["The level (+1/0) is shallow: no deeper state of its electron was found by a search that began in PBEsol, and a hydrogen-like model with a calculated band mass of 0.41 free-electron masses binds it by roughly 0.052 eV.", "At a charge of +1, it has 4 N at 1.95 Å, 1 Cu at 2.10 Å and 2 P at 2.36 Å, and one Cu atom has moved 0.7 Å away from it."]}, "run_times": {"this_property": ["Our DFT code, r²SCAN single point (8 atoms, 5×5×5 k-mesh): 5 s on 4 vCPUs (AMD EPYC).", "Our DFT code, HSE06 single point with band energies (8 atoms, 5×5×5 k-mesh, bands at 2 k-points): 12 s on 16 vCPUs (AMD EPYC).", "Our DFT code, r²SCAN single point with band energies (8 atoms, 245 k-points, bands at 4 k-points): 7 s on 4 vCPUs (AMD EPYC).", "Our DFT code, r²SCAN DFPT Γ-point phonons, permittivity and Born charges with their ground state (8 atoms, 200 k-points, further k-points of its own for the field's response): 14 s on 16 vCPUs (AMD EPYC).", "pydefect, finite-size charge corrections, 6 runs: 2 to 3 s each on 4 vCPUs, summing to 16 s.", "Its runs, timed or not, include those on the perfect crystal, and any on an element, but not those behind its hull of competing phases."]}}